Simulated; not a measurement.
{"formula": "Sr3InTi2O9", "space_group": "P-3m1", "property": "band gap", "method": {"name": "HSE06, without phonons or spin–orbit coupling", "program": "dft", "known_error": "In our tests HSE06 and r²SCAN disagreed on which magnets are half-metals, as on Co₂MnSi and Co₂FeSi, and we have no test of one spin's gap against measurement."}, "notes": ["HSE06 exaggerates a metal's splitting of the spins, and can make a half-metal of one that really has no such gap, or no moments.", "The calculation keeps the crystal's symmetry, so it could miss a gap that needs orbitals or charges to order, or atoms to pair.", "The remaining notes are on the crystal's structure and ground state.", "r²SCAN can give a metal moments that are too large, or that the real one lacks, and can choose the wrong order."], "caution": "The crystal's structure or ground state is in some doubt; see the notes after the results.", "structure": {"cell": {"a": 5.652, "c": 6.956}, "sites": [["Sr", "1a", 0, 0, 0], ["Sr", "2d", "1/3", "2/3", 0.3244], ["In", "1b", 0, 0, 0.5], ["Ti", "2d", "1/3", "2/3", 0.8314], ["O", "3e", 0.5, 0, 0], ["O", "6i", 0.1729, 0.8271, 0.68]], "relaxed_in": "r²SCAN", "starting_structure": "a calculated one from the Alexandria database"}, "values": {"band_gap_eV": 0.0, "gap_of_one_spin_eV": 4.75, "sizes_of_the_largest_moments_within_atomic_spheres_μB": {"O": 0.19}}, "ground_state": {"method": "r²SCAN", "program": "dft", "energy_above_hull_meV_per_atom": 78, "band_gap_eV": 0.0, "magnetic_order": "ferromagnetic", "kind_of_order_is_decided_in_this_method": false}, "notes_on_the_results": {"notes": ["It is a half-metal in HSE06: the majority spin has a gap of 4.75 eV, with the Fermi level about 0.3 eV above the gap's lower edge.", "In r²SCAN it is a half-metal too.", "The remaining notes are on the crystal's structure and ground state.", "The magnetic order is undecided, since the lowest states are too close to rank with confidence.", "The ground state's Fermi level lies about 0.3 eV below a gap of about 3.1 eV, with 1 hole between them for every 15 atoms. The crystal's carriers and moments are those of holes in its anions' p bands. A functional without exact exchange spreads such holes too far, and so can a hybrid on the same symmetric structure. A real crystal would probably trap them, on single anions or in bonds between two, and not be a magnetic metal."]}, "run_times": {"this_property": ["HSE06 single point with band energies (15 atoms, 100 k-points, bands at 9 k-points, spin-polarised): 70 s on 16 vCPUs (AMD EPYC).", "PBEsol+U single point (15 atoms, 18 k-points, spin-polarised): 9 s on 4 vCPUs (AMD EPYC).", "HSE06 single point (15 atoms, 100 k-points, spin-polarised): 42 s on 16 vCPUs (AMD EPYC).", "Together these used 30 vCPU-minutes."]}}